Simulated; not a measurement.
{"formula": "SrTeSe2", "space_group": "Pm", "property": "point defect", "of": {"defect": "Cl on Se's site", "site": ["Se", "2c", 0.5133, 0.2546, 0.1405]}, "method": {"name": "r²SCAN+rVV10 supercell at one k-point, searched from several starting structures in PBEsol, corrected for its size, and set against HSE06's band edges", "program": "VASP 6.6.1, with our DFT code for the band edges and the permittivity, and pydefect 0.10.1 for the correction"}, "notes": ["Charges from +1 to −1 were calculated, in a supercell of 48 atoms whose images lie 11.5 Å apart. There, at one mean-value k-point, away from Γ, VASP relaxed eleven defect structures with PBEsol, and then, with r²SCAN+rVV10, the best at each charge that the defect held. A relaxation stops, often at its first step in the second functional, once it is predicted to gain under 4 meV more in the first or 8 meV in the second, and that gain is counted. One that runs out of steps may have up to 50 meV left. The size correction (after Kumagai and Oba) uses a static permittivity of 9 to 41 by axis. Of two sites it is on the one that is lowest at a charge of +1, by 0.14 eV in PBEsol. Its other charges were started only there, and on another site its levels may differ.", "Only the nearest neighbours are listed, so longer bonds may be left out.", "The remaining notes are on the crystal's structure and ground state.", "Without spin–orbit coupling, a narrow gap in r²SCAN+rVV10 of a compound of Sb, Te, Hg or Tl can be too wide as well as too narrow.", "With spin–orbit coupling a gap in r²SCAN+rVV10 is usually too narrow, so it needn't be nearer the real one than the gap without."], "caution": "Some of these results are doubtful; see the notes after them.", "structure": {"cell": {"a": 4.434, "b": 7.746, "c": 7.077, "beta": 92.34}, "sites": [["Sr", "1a", 0, 0, 0], ["Sr", "1b", 0.0126, 0.5, 0.3013], ["Te", "1a", 0.2559, 0, 0.4734], ["Te", "1b", 0.3258, 0.5, 0.8731], ["Se", "2c", -0.0094, 0.25, 0.6492], ["Se", "2c", 0.5133, 0.2546, 0.1405]], "relaxed_in": "r²SCAN+rVV10", "starting_structure": "a calculated one from the Alexandria database"}, "values": {"host_band_gap_eV": 0.94, "stable_charges": [1, 0], "transition_levels": [{"charges": "+1/0", "above_valence_band_eV": 0.93, "below_conduction_band_eV": 0.01, "kind": "shallow donor"}], "formation_energy_with_fermi_level_at_valence_band_top_eV": {"+1": 0.3, "0": 1.23}, "formation_energy_with_fermi_level_in_mid_gap_eV": 0.77, "growth_for_these_energies": {"favours_the_defect": "most", "chemical_potentials_from_elements_at_0_K_eV": {"Cl": -2.04, "Se": -0.09}, "in_equilibrium_with": ["the phases into which the crystal would decompose, in its place", "elemental Te", "solid SrSe from the Materials Project", "solid SrTeSe₃ (structure by analogy)", "solid SrCl₂ from the Materials Project"]}}, "ground_state": {"method": "r²SCAN+rVV10", "program": "our DFT code", "energy_above_hull_meV_per_atom": 56, "magnetic_order": "none"}, "notes_on_the_results": {"notes": ["Aligned by the mean electrostatic potential, HSE06's valence-band top lies 0.21 eV below r²SCAN+rVV10's, and its conduction-band bottom 0.14 eV above r²SCAN+rVV10's, whose gap is 0.59 eV with the supercell's settings. These values leave out spin–orbit coupling, which narrows the ground state's gap by 0.12 eV. Unless it is said below, a deep level stays put while those edges move, so its depth changes by that edge's shift.", "The level (+1/0) is shallow: no deeper state of its electron was found by a search that began in PBEsol, and a hydrogen-like model with a calculated band mass of 0.28 free-electron masses binds it by under 0.01 eV.", "At a charge of +1, it has 4 Sr at 3.03 to 3.25 Å and 2 Te at 3.18 to 3.44 Å, where Se had 2 Te at 2.79 to 3.31 Å and 4 Sr at 3.10 to 3.17 Å.", "These energies put the crystal 56 meV per atom above its competing phases of other formulas, so it is taken as level with them, which narrows the chemical potentials' range or fixes them.", "At a charge of −1 the extra electrons spread widely from each of the search's usual starting structures that settled in PBEsol, whose conduction band lies too low. So four distorted starting structures were relaxed again at a k-point where that band lies 0.35 eV higher. None gave a settled structure with those electrons localised in the gap. A DX centre isn't ruled out.", "Cl₂ is taken as no richer than at 1000 K and 1 bar, and all else is at 0 K. No growth is in equilibrium with so unstable a crystal. Its own atoms' chemical potentials are on average 0.06 eV higher than those that are used, and one element's may be many times that, which would shift the formation energies, but not the levels."], "on_the_method": {"known_error": "Twenty donors' levels were 0.15 eV from measured ones on average, but the seven deeper than 0.1 eV were 0.4 off and the worst 1.4; formation energies were 0.5 eV off for Schottky and Frenkel pairs, nearly all in halides, and a like calculation of neutral oxygen vacancies was 0.8 eV off."}}, "run_times": {"this_property": ["Our DFT code, r²SCAN single point, 2 runs (8 atoms): 14 s (45 k-points) and 21 s (168 k-points) on 4 vCPUs (AMD EPYC).", "Our DFT code, r²SCAN single point with band energies (8 atoms, 90 k-points, bands at 176 k-points): 17 s on 16 vCPUs (AMD EPYC).", "Our DFT code, r²SCAN single point with band energies, 2 runs (8 atoms, 90 k-points): 19 s (bands at 20 k-points) and 25 s (bands at 30 k-points) on 4 vCPUs (AMD EPYC).", "Our DFT code, HSE06 single point with band energies (8 atoms, 72 k-points, bands at 4 k-points): 2.3 min on 16 vCPUs (AMD EPYC).", "Our DFT code, r²SCAN single point with band energies (8 atoms, 84 k-points, bands at 4 k-points): 17 s on 4 vCPUs (Intel Xeon).", "Our DFT code, r²SCAN DFPT Γ-point phonons, permittivity and Born charges with their ground state (8 atoms, 90 k-points, 420-point k-mesh for the density and further k-points of its own for the field's response): 90 s on 16 vCPUs (AMD EPYC).", "pydefect, finite-size charge corrections, 10 runs: 2 s each on 4 vCPUs (AMD EPYC), summing to 20 s.", "Its runs, timed or not, include those on the perfect crystal, and any on an element, but not those behind its hull of competing phases."]}}